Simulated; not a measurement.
{"formula": "Rh3Bi2S2", "space_group": "C2/m", "property": "vacancy", "of": {"defect": "Rh vacancy", "site": ["Rh", "4g", 0, 0.2275, 0], "charge": 0}, "method": {"name": "r²SCAN supercell, relaxed in a fixed cell", "program": "dft", "known_error": "In 25 pure metals the vacancy's energy was 0.3 eV from the measured one on average and up to 1.1 eV off; no alloy or metallic compound was checked, and of magnetic compounds only two oxides, whose O vacancies were 0.3 and 0.9 eV too high."}, "notes": ["It is in a supercell of 56 atoms that repeats every 11.4 Å.", "In the compound the chemical potential of Rh is at most its element's, and wherever it is lower, the vacancy costs less by as much.", "An element's sites are numbered in the order in which the structure lists them.", "The values leave out spin–orbit coupling."], "structure": {"cell": {"a": 11.357, "b": 8.442, "c": 7.993, "beta": 132.8}, "sites": [["Rh", "4e", 0.25, 0.25, 0], ["Rh", "4g", 0, 0.2275, 0], ["Rh", "4i", 0.2336, 0, 0.7469], ["Bi", "4i", 0.0037, 0, 0.2514], ["Bi", "4i", 0.4874, 0, 0.2237], ["S", "8j", 0.2259, 0.2689, 0.6918]], "relaxed_in": "r²SCAN", "starting_structure": "a calculated one from the Materials Project"}, "values": {"formation_energy_with_its_atom_put_in_its_element_eV": 0.79, "the_same_with_no_atom_moved_eV": 1.19, "element_as": "fcc Rh (space group Fm-3m)", "change_of_net_moment_muB": 0.0}, "ground_state": {"method": "r²SCAN", "program": "dft", "energy_above_hull_meV_per_atom": 11, "magnetic_order": "none"}, "notes_on_the_results": {"notes": ["Of the sites that DFT relaxed, the cheapest is Rh2.", "Relaxing moves the nearest atoms: 2 S by 0.13 Å inwards; 2 Bi by 0.22 Å inwards.", "A learned potential (PET-OMat) gave DFT its first guesses, and found no other low minimum by pushing the atoms around this vacancy. Also relaxed: Rh1, 0.05 eV higher (its largest move is Rh's 0.32 Å and its shortest new contact is Bi–S at 3.05 Å); Rh3, 0.15 eV higher (its largest move is Rh's 0.21 Å).", "The remaining notes are on the crystal's structure and ground state.", "Spin–orbit coupling takes the ground state's density of states at the Fermi level from 0.30 to 0.38 per eV per atom."]}, "run_times": {"this_property": ["The learned potential PET-OMat, relaxations of a supercell with a vacancy (55 atoms, 3 defect positions): 54 s on 16 vCPUs (AMD EPYC).", "r²SCAN relaxation in a fixed cell, 5 runs (16 k-points): from 61 s (55 atoms, 6 steps) to 76 s (55 atoms, 7 steps) on 16 vCPUs (Intel Xeon), summing to 5.8 min.", "r²SCAN single point, 15 runs: from 22 s (14 atoms, 500 k-points) to 3.7 min (55 atoms, 5×5×5 k-mesh) on 16 vCPUs, summing to 20 min.", "r²SCAN single point (14 atoms, 4×4×4 k-mesh): 16 s on 4 vCPUs (Intel Xeon).", "Together these used 7.2 vCPU-hours.", "Its runs, timed or not, include those on the perfect crystal, but not any shared ones behind its element's energy."]}}